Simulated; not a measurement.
{"formula": "Sr3Mg7Zn2", "space_group": "R-3m", "property": "electric field gradients and quadrupole couplings", "method": {"name": "r²SCAN", "program": "dft", "known_error": "In our tests on 74 crystals, 83 quadrupole couplings of various elements lay typically 10% from the measured ones, and within 25% four times in five, though small ones can be far off."}, "notes": ["The gradients are for atoms at rest. Vzz is the tensor's principal value of largest size. A coupling is the size of eQVzz/h, for the isotope's tabulated quadrupole moment Q (Stone, IAEA, INDC(NDS)-0833, 2021). A site's number counts its element's sites in the structure's order."], "caution": "Some of these results are doubtful; see the notes after them.", "values": {"sites": {"Sr1": {"Vzz_1e21_V_per_m2": 1.99, "asymmetry": 0.0, "isotope": "87Sr", "quadrupole_coupling_size_MHz": 14.6, "highest_NQR_line_MHz": 2.44}, "Sr2": {"Vzz_1e21_V_per_m2": -0.49, "asymmetry": 0.0, "isotope": "87Sr", "quadrupole_coupling_size_MHz": 3.6, "highest_NQR_line_MHz": 0.599}, "Mg1": {"Vzz_1e21_V_per_m2": 0.2, "asymmetry": 0.0, "isotope": "25Mg", "quadrupole_coupling_size_MHz": 0.966, "highest_NQR_line_MHz": 0.29}, "Mg2": {"Vzz_1e21_V_per_m2": 0.39, "asymmetry": 0.13, "isotope": "25Mg", "quadrupole_coupling_size_MHz": 1.87, "highest_NQR_line_MHz": 0.558}, "Zn": {"Vzz_1e21_V_per_m2": -3.07, "asymmetry": 0.0, "Vzz_axis": "along c", "isotope": "67Zn", "quadrupole_coupling_size_MHz": 9.06, "highest_NQR_line_MHz": 2.72}}}, "structure": {"cell": {"a": 6.324, "c": 28.702}, "sites": [["Sr", "3a", 0, 0, 0], ["Sr", "6c", 0, 0, 0.1439], ["Mg", "3b", 0, 0, 0.5], ["Mg", "18h", 0.1662, 0.8338, 0.2585], ["Zn", "6c", 0, 0, 0.3336]], "relaxed_in": "r²SCAN", "starting_structure": "a calculated one from the Alexandria database"}, "ground_state": {"method": "r²SCAN", "program": "dft", "energy_above_hull_meV_per_atom": 23, "magnetic_order": "none"}, "notes_on_the_results": {"notes": ["At Zn, a coarser mesh of k-points changes the gradient by 9%.", "At Sr1, Sr2, Mg1 and Mg2, a coarser mesh of k-points may change the gradient by up to a quarter, or by 0.04 × 10²¹ V/m² where it is small."]}, "run_times": {"this_property": ["r²SCAN single point with electric field gradients (12 atoms, 700 k-points): 7 s on 16 vCPUs (AMD EPYC).", "r²SCAN single point with electric field gradients (12 atoms, 256 k-points): 19 s on 4 vCPUs (AMD EPYC).", "Together these used 3.1 vCPU-minutes."]}}